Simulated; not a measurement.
{"series": "A molecule breaks one of a surface atom's bonds (the etchant: X₂; the proton's relay: none; the surface: Si(100)-(2×1), with one H on each dimer atom; the site: 1; the bond: to *Si (a back bond); the atom's end groups: X₂; the atom's bonds to the solid: 2; the earlier steps: 1 × HX)", "what_changes": "the halogen X", "about": "These values are gathered from the members' own records, and the series may have further members that aren't given here. A pair of members is compared in the methods that have both. The methods disagree on it if two put it in opposite orders, each by more than any stated margin, and it's otherwise too close to tell if one is within that margin. Signs are counted likewise. A percentage is null where the mean size is within the margin. Agreement between methods doesn't show that they're right.", "quantities": [{"quantity": "the reaction energy, in eV", "methods_and_checks": ["Plane-wave PAW DFT on slabs in the DFT code, with no zero-point terms. A learned potential proposed the structures, r²SCAN+rVV10 converged them, and any other method is a single point on those. Where 17 saddles from the same search were set against experiments, mostly for small molecules on silicon and metals, r²SCAN+rVV10's energy from the gas was off by 0.38 eV on average (70% of their mean size), and too low in 16. Against seven measured activation energies of eliminations from silanes, halodisilanes and germanes in the gas, r²SCAN+rVV10 with zero-point terms was off by 0.18 eV on average (8%), and missed our mark on the changes between like reactions (0.28 eV off, or about 100% of their mean size). On those molecules ωB97M-V (7%) and CCSD(T) (5%) met our marks. The highest step of one atom's removal didn't predict the measured activation energies of eight whole etches of Si and SiO₂, and missed our mark. Three of those, all by halogens or their atoms, had a stage for which no path to a stable product was found, and the other five were off by 0.8 eV on average (about 80%). RPBE has no dispersion term, so can put a state that dispersion binds, as it does a large adsorbed molecule, far too high. The methods' agreement is therefore also counted without it."], "members": [{"member": "F", "note": "Its own record lists a doubt. A search for the etchant's first reaction there has a record of its own.", "r²SCAN+rVV10": -7.9, "HSE06-D3(BJ)": -7.6, "rev-vdW-DF2": -7.43, "RPBE": -6.77, "ωB97M-V": -8.01}, {"member": "Cl", "note": "Its own record lists a doubt. A search for the etchant's first reaction there has a record of its own. It's to the lowest product found. The first search's product gives -2.18 eV in r²SCAN+rVV10.", "r²SCAN+rVV10": -2.53, "HSE06-D3(BJ)": -2.45, "rev-vdW-DF2": -2.31, "RPBE": -1.46, "ωB97M-V": -2.68}], "agreement": {"margin": 0.03, "all methods but RPBE": {"on_each_member's_sign": {"agree": 2, "disagree": 0}, "on_each_pair's_order": {"agree": 1, "disagree": 0}}, "all methods": {"on_each_member's_sign": {"agree": 2, "disagree": 0}, "on_each_pair's_order": {"agree": 1, "disagree": 0}}, "HSE06-D3(BJ) against r²SCAN+rVV10": {"on_each_member's_sign": {"agree": 2, "disagree": 0}, "on_each_pair's_order": {"agree": 1, "disagree": 0}, "mean_difference": 0.19, "mean_absolute_difference_as_percent_of_the_mean_size": 3.6, "mean_absolute_difference_in_changes_between_members_as_percent_of_their_mean_size": 4.1}, "rev-vdW-DF2 against r²SCAN+rVV10": {"on_each_member's_sign": {"agree": 2, "disagree": 0}, "on_each_pair's_order": {"agree": 1, "disagree": 0}, "mean_difference": 0.345, "mean_absolute_difference_as_percent_of_the_mean_size": 6.6, "mean_absolute_difference_in_changes_between_members_as_percent_of_their_mean_size": 4.7}, "ωB97M-V against r²SCAN+rVV10": {"on_each_member's_sign": {"agree": 2, "disagree": 0}, "on_each_pair's_order": {"agree": 1, "disagree": 0}, "mean_difference": -0.13, "mean_absolute_difference_as_percent_of_the_mean_size": 2.5, "mean_absolute_difference_in_changes_between_members_as_percent_of_their_mean_size": 0.7}, "RPBE against r²SCAN+rVV10": {"on_each_member's_sign": {"agree": 2, "disagree": 0}, "on_each_pair's_order": {"agree": 1, "disagree": 0}, "mean_difference": 1.1, "mean_absolute_difference_as_percent_of_the_mean_size": 21.1, "mean_absolute_difference_in_changes_between_members_as_percent_of_their_mean_size": 1.1}}}]}